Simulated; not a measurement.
{"material": "amorphous Al₀.₆Zr₀.₄O₁.₇ on monolayer MoSe₂", "family": "amorphous insulators on monolayer channels", "design": {"channel": "MoSe2", "host": "Al", "guest": "Zr", "share": 0.4, "nitrogen": 0}, "what": "one periodic stack of amorphous Al₀.₆Zr₀.₄O₁.₇ and monolayer MoSe₂, with two interfaces", "formula": "Al30Mo12Zr20H8O89Se24", "method": "A stack is periodic, with one perfect trigonal prismatic sheet of 12 formula units between the two faces of a film of the insulator. The film was melted and quenched alone by the learned potential PET-MAD, with every mass set to 25 u, and four hydrogens on each face, which extra anions balance (two H₂O in an oxide). Restraints kept it within 21 Å, the anions apart, and each hydrogen on an anion near its face. That potential, with D3's dispersion, laid the sheet on the film and set the stack's height. Then r²SCAN+rVV10 relaxed its atoms for up to about eight steps at Γ, and r²SCAN at one other k-point lined up the sheet and the film's middle by the potentials at their atoms. The insulator's edges are medians over 6 cells of the glass alone, which PET-MAD quenched and r²SCAN relaxed. They are from PBE0 with 1/ε∞ of exact exchange, in one snapshot of PET-MAD's zero-point and 300 K vibrations. The sheet is cut from the 2H crystal, as r²SCAN+rVV10 relaxes that. Its edges are the free sheet's in HSE06, each moved as spin–orbit coupling moves r²SCAN's. The code is our DFT code, but for the crystal, the spin–orbit shifts and the glass's ε∞, which are VASP's.", "check_against_measurements": {"summary": "This method failed its check, against 20 barriers for holes by photoemission on MoS₂ and WS₂ of one or more layers. A change of insulator was 1.31 eV off (root mean square), where 0.5 was allowed and predicting no change gives 1.28. The values were 1.0 eV off, and the worst, one each of TiO₂ and ZnO, 2.5 eV. Three changes of channel on silica were 0.95 eV off, against 0.57. Six conduction edges by internal photoemission were from 0.4 eV too low to 1.4 eV too high. These figures are from before hydrogen was tethered to the anions in the melt. The channel's gap, which the barrier for electrons subtracts, is unchecked, as are the density, the permittivity and the bonds.", "properties": {}}, "caveats": ["The barriers rest on the dipoles of the film's faces, which the potential and the assumed amount of hydrogen set, and the standard errors leave that out. The potential feels no long-range field, and nothing keeps a film unpolarised. So a stack's barriers are for the film's middle, between faces whose own can differ by 2 eV. An insulator that is grown on a sheet may meet it quite differently, and its screening of the sheet's gap isn't included.", "A stack has a gap if r²SCAN gives it over 0.3 eV at its one k-point. The others are averaged in, and the mean is unsound if they are the majority.", "By our own rule, a cell is partly crystallised if its cations' strongest Bragg peak is over half a perfect crystal's. Glassy ones have 0.15 to 0.4 of it, and some lie between.", "The hybrid's gaps of these glasses can miss those of real films by about 2 eV either way. Silica's is 9.9 eV against a measured 8.9 (Afanas'ev and Stesmans, 2000).", "The quick quench leaves defects in some films, such as molecules of water, or silicon with under four anions."], "this_stack": {"electron_barrier_ev": 2.458, "hole_barrier_ev": 2.38, "r2scan_gap_at_one_k_point_ev": 1.993}, "mean_of_all_stacks": {"electron_barrier_ev": 1.943, "hole_barrier_ev": 2.895, "percent_with_a_gap": 100.0}, "partly_crystallised": false, "strongest_bragg_peak_of_the_cations": 0.196, "closest_pair_across_without_hydrogen": {"atoms": "Se–O", "angstrom": 2.95}, "hydrogens_on_no_anion": 0, "oxygens_with_two_or_more_hydrogens": 0, "quench_ps": 14.7, "structure_from_learned_potential": {"lattice_angstrom": [[11.46, 0.0, 0.0], [-5.73, 9.924, 0.0], [0.0, 0.0, 26.718]], "sites_fractional": [["Mo", 0.1591, 0.6452, 0.0605], ["Se", 0.8286, 0.3151, 0.9968], ["Se", 0.8283, 0.3149, 0.121], ["Mo", 0.3284, 0.9814, 0.0601], ["Se", 0.9957, 0.6478, 0.9974], ["Se", 0.9925, 0.6477, 0.1214], ["Mo", 0.162, 0.1476, 0.0592], ["Se", 0.8295, 0.815, 0.997], ["Se", 0.8281, 0.8152, 0.1207], ["Mo", 0.328, 0.4809, 0.059], ["Se", 0.9962, 0.149, 0.997], ["Se", 0.9949, 0.148, 0.1209], ["Mo", 0.4959, 0.814, 0.0597], ["Se", 0.1612, 0.4821, 0.9974], ["Se", 0.1616, 0.4793, 0.1216], ["Mo", 0.4958, 0.3151, 0.0595], ["Se", 0.1632, 0.9808, 0.9976], ["Se", 0.1614, 0.9814, 0.1216], ["Mo", 0.6624, 0.6483, 0.0588], ["Se", 0.3292, 0.3142, 0.9975], ["Se", 0.3282, 0.3149, 0.1212], ["Mo", 0.8289, 0.9814, 0.0587], ["Se", 0.4946, 0.6478, 0.997], ["Se", 0.4954, 0.6472, 0.121], ["Mo", 0.6622, 0.1485, 0.0591], ["Se", 0.3254, 0.811, 0.0], ["Se", 0.3286, 0.8138, 0.1218], ["Mo", 0.8281, 0.4812, 0.0591], ["Se", 0.4943, 0.1478, 0.9978], ["Se", 0.4962, 0.1488, 0.1215], ["Mo", 0.9952, 0.8149, 0.0593], ["Se", 0.6616, 0.4811, 0.9972], ["Se", 0.6621, 0.4825, 0.121], ["Mo", 0.9951, 0.3151, 0.0591], ["Se", 0.661, 0.9808, 0.9971], ["Se", 0.6628, 0.9819, 0.1209], ["O", 0.259, 0.4594, 0.7967], ["Al", 0.9556, 0.1502, 0.3456], ["Al", 0.7285, 0.5459, 0.3274], ["O", 0.0556, 0.0328, 0.4793], ["O", 0.1388, 0.0836, 0.6898], ["O", 0.2505, 0.7021, 0.4632], ["O", 0.6517, 0.2979, 0.7345], ["Zr", 0.4499, 0.3668, 0.404], ["Al", 0.8553, 0.357, 0.346], ["Al", 0.7633, 0.7156, 0.4731], ["Zr", 0.3625, 0.6002, 0.4514], ["O", 0.6, 0.6974, 0.4593], ["Zr", 0.2187, 0.038, 0.5207], ["O", 0.7734, 0.1259, 0.7685], ["O", 0.0156, 0.3948, 0.7521], ["O", 0.1837, 0.7743, 0.3236], ["Zr", 0.6297, 0.0955, 0.7101], ["Al", 0.3422, 0.3758, 0.766], ["O", 0.2504, 0.2311, 0.5292], ["O", 0.9766, 0.7627, 0.6336], ["O", 0.7671, 0.3506, 0.4938], ["O", 0.1052, 0.8242, 0.5333], ["O", 0.2469, 0.6258, 0.3798], ["O", 0.8875, 0.42, 0.588], ["Al", 0.4307, 0.9656, 0.4494], ["Al", 0.9564, 0.7977, 0.5651], ["O", 0.7405, 0.3932, 0.3105], ["O", 0.8134, 0.791, 0.5341], ["Al", 0.8149, 0.8163, 0.3551], ["Zr", 0.8099, 0.1754, 0.4431], ["O", 0.1625, 0.436, 0.4498], ["Zr", 0.7501, 0.9296, 0.7779], ["O", 0.0233, 0.9762, 0.5815], ["O", 0.6481, 0.781, 0.3569], ["O", 0.1288, 0.6076, 0.2273], ["O", 0.119, 0.9561, 0.3786], ["O", 0.6666, 0.4884, 0.3879], ["Al", 0.8066, 0.2435, 0.5981], ["O", 0.4209, 0.7155, 0.6629], ["Zr", 0.4774, 0.6213, 0.3189], ["Al", 0.7434, 0.385, 0.6811], ["O", 0.3753, 0.4228, 0.4714], ["O", 0.4868, 0.6342, 0.8477], ["O", 0.3165, 0.046, 0.4576], ["O", 0.421, 0.5258, 0.3826], ["O", 0.422, 0.9535, 0.9025], ["O", 0.919, 0.9837, 0.343], ["Al", 0.874, 0.4964, 0.528], ["O", 0.0355, 0.5612, 0.5044], ["Al", 0.145, 0.7142, 0.8382], ["O", 0.7457, 0.987, 0.4412], ["O", 0.1333, 0.9232, 0.7664], ["O", 0.29, 0.4051, 0.7089], ["O", 0.0414, 0.7782, 0.8638], ["O", 0.8189, 0.3667, 0.8199], ["O", 0.6066, 0.5641, 0.2954], ["O", 0.7601, 0.7926, 0.8277], ["O", 0.6611, 0.4527, 0.6494], ["Al", 0.5718, 0.7534, 0.6915], ["Al", 0.6186, 0.6249, 0.8036], ["O", 0.0171, 0.6831, 0.4075], ["O", 0.3656, 0.8201, 0.5966], ["Al", 0.3474, 0.8039, 0.3634], ["O", 0.1889, 0.6078, 0.7108], ["O", 0.0332, 0.6555, 0.7838], ["O", 0.9405, 0.9714, 0.7711], ["O", 0.2554, 0.397, 0.8922], ["O", 0.8597, 0.6079, 0.5719], ["Al", 0.1124, 0.0615, 0.753], ["O", 0.4564, 0.0188, 0.7538], ["O", 0.4307, 0.2179, 0.3618], ["O", 0.6601, 0.9284, 0.7086], ["Zr", 0.8728, 0.0193, 0.5477], ["O", 0.25, 0.2111, 0.4148], ["Zr", 0.4619, 0.0331, 0.5831], ["Al", 0.2999, 0.5408, 0.8558], ["O", 0.628, 0.7107, 0.6348], ["O", 0.2871, 0.4932, 0.2859], ["Zr", 0.1538, 0.2597, 0.4674], ["O", 0.5302, 0.4802, 0.5575], ["O", 0.8788, 0.1403, 0.5978], ["O", 0.5129, 0.0304, 0.6522], ["O", 0.6191, 0.9388, 0.8369], ["O", 0.4053, 0.7534, 0.3084], ["O", 0.6607, 0.9082, 0.5584], ["O", 0.4714, 0.8244, 0.4185], ["O", 0.0965, 0.0599, 0.8865], ["Al", 0.0239, 0.5507, 0.7355], ["O", 0.5057, 0.4435, 0.79], ["Zr", 0.9364, 0.7765, 0.8075], ["Zr", 0.2185, 0.7249, 0.535], ["O", 0.2807, 0.0237, 0.5963], ["O", 0.9331, 0.1881, 0.4999], ["Al", 0.628, 0.8314, 0.4189], ["O", 0.5994, 0.113, 0.4566], ["Al", 0.2694, 0.7279, 0.6573], ["Al", 0.0566, 0.7867, 0.3565], ["Zr", 0.1832, 0.6058, 0.2954], ["Al", 0.5994, 0.2241, 0.5041], ["O", 0.2924, 0.8507, 0.8109], ["O", 0.6153, 0.7168, 0.7498], ["Al", 0.732, 0.4411, 0.4408], ["Zr", 0.5015, 0.7535, 0.5838], ["O", 0.3879, 0.9217, 0.515], ["O", 0.2133, 0.6259, 0.8655], ["O", 0.8291, 0.1943, 0.3562], ["Zr", 0.1391, 0.2313, 0.8559], ["Zr", 0.6568, 0.3708, 0.8024], ["O", 0.002, 0.1615, 0.4098], ["Al", 0.2744, 0.9047, 0.7502], ["O", 0.8556, 0.8274, 0.4211], ["Zr", 0.0758, 0.5607, 0.4261], ["O", 0.7589, 0.5856, 0.802], ["O", 0.0737, 0.2442, 0.2996], ["Zr", 0.1349, 0.9493, 0.6465], ["O", 0.0166, 0.4752, 0.3311], ["Zr", 0.6757, 0.5816, 0.6014], ["O", 0.5524, 0.3409, 0.4655], ["O", 0.3712, 0.6442, 0.5302], ["O", 0.2371, 0.8552, 0.6865], ["O", 0.4524, 0.1935, 0.5387], ["Al", 0.9632, 0.5869, 0.6229], ["Al", 0.1934, 0.465, 0.7355], ["O", 0.9105, 0.5247, 0.6866], ["Al", 0.8965, 0.2802, 0.7974], ["Al", 0.4322, 0.3422, 0.5184], ["Zr", 0.4778, 0.0115, 0.8339], ["O", 0.1341, 0.6447, 0.6113], ["Al", 0.0049, 0.9971, 0.4139], ["O", 0.3693, 0.957, 0.3858], ["O", 0.8776, 0.7125, 0.3301], ["O", 0.973, 0.2241, 0.8393], ["Al", 0.2976, 0.0714, 0.392], ["O", 0.6549, 0.1678, 0.561], ["O", 0.7985, 0.583, 0.4794], ["O", 0.7587, 0.2475, 0.6611], ["O", 0.2212, 0.2083, 0.7882], ["O", 0.5291, 0.2008, 0.839], ["O", 0.8469, 0.3916, 0.4098], ["H", 0.6469, 0.3206, 0.3137], ["H", 0.0988, 0.1886, 0.2807], ["H", 0.0909, 0.6224, 0.1975], ["H", 0.2195, 0.3969, 0.2918], ["H", 0.5292, 0.7274, 0.8576], ["H", 0.361, 0.8672, 0.917], ["H", 0.6488, 0.9354, 0.8704], ["H", 0.0995, 0.9784, 0.8922]]}, "structure_after_r2scan": {"lattice_angstrom": [[11.46, 0.0, 0.0], [-5.73, 9.924, 0.0], [0.0, 0.0, 26.718]], "sites_fractional": [["Mo", 0.1223, 0.5975, 0.0528], ["Se", 0.7901, 0.2662, 0.9894], ["Se", 0.7904, 0.266, 0.1139], ["Mo", 0.2908, 0.9335, 0.0524], ["Se", 0.9571, 0.5987, 0.9898], ["Se", 0.956, 0.5993, 0.1144], ["Mo", 0.1238, 0.0992, 0.052], ["Se", 0.7909, 0.7659, 0.989], ["Se", 0.7905, 0.7668, 0.1136], ["Mo", 0.2892, 0.4324, 0.0518], ["Se", 0.9584, 0.1007, 0.9891], ["Se", 0.9565, 0.0991, 0.1137], ["Mo", 0.4571, 0.766, 0.0519], ["Se", 0.1232, 0.4332, 0.9896], ["Se", 0.1231, 0.4313, 0.1147], ["Mo", 0.4574, 0.267, 0.0528], ["Se", 0.125, 0.933, 0.9899], ["Se", 0.1233, 0.9326, 0.1143], ["Mo", 0.6239, 0.5998, 0.0516], ["Se", 0.2911, 0.2657, 0.9902], ["Se", 0.2895, 0.2662, 0.1145], ["Mo", 0.7907, 0.9329, 0.0512], ["Se", 0.4559, 0.5991, 0.9896], ["Se", 0.457, 0.5993, 0.1139], ["Mo", 0.6236, 0.0997, 0.0517], ["Se", 0.2869, 0.7634, 0.9915], ["Se", 0.2907, 0.7659, 0.1145], ["Mo", 0.7901, 0.4327, 0.052], ["Se", 0.4567, 0.1018, 0.9905], ["Se", 0.4579, 0.0999, 0.1147], ["Mo", 0.9572, 0.7661, 0.0517], ["Se", 0.6233, 0.4321, 0.9897], ["Se", 0.6245, 0.4344, 0.1144], ["Mo", 0.9572, 0.2664, 0.0517], ["Se", 0.6234, 0.9327, 0.9893], ["Se", 0.6244, 0.9329, 0.1137], ["O", 0.2928, 0.4967, 0.7927], ["Al", 0.9642, 0.1683, 0.3482], ["Al", 0.7403, 0.5648, 0.3297], ["O", 0.0602, 0.05, 0.4823], ["O", 0.1577, 0.094, 0.6919], ["O", 0.2615, 0.7205, 0.4637], ["O", 0.6615, 0.3121, 0.7371], ["Zr", 0.4571, 0.3807, 0.4062], ["Al", 0.8661, 0.373, 0.3492], ["Al", 0.7709, 0.7293, 0.4751], ["Zr", 0.3746, 0.6181, 0.4531], ["O", 0.6086, 0.7129, 0.4616], ["Zr", 0.2261, 0.0528, 0.5234], ["O", 0.7823, 0.1401, 0.7686], ["O", 0.0325, 0.4075, 0.7535], ["O", 0.1913, 0.7869, 0.3248], ["Zr", 0.6346, 0.1072, 0.7127], ["Al", 0.3565, 0.3915, 0.7668], ["O", 0.2605, 0.2467, 0.5311], ["O", 0.9806, 0.773, 0.6352], ["O", 0.7757, 0.364, 0.496], ["O", 0.1143, 0.8379, 0.5343], ["O", 0.2638, 0.645, 0.3813], ["O", 0.8995, 0.4308, 0.5899], ["Al", 0.4385, 0.9807, 0.4513], ["Al", 0.9654, 0.8095, 0.5662], ["O", 0.7663, 0.4225, 0.31], ["O", 0.821, 0.8029, 0.5365], ["Al", 0.8248, 0.8344, 0.358], ["Zr", 0.8202, 0.1935, 0.4466], ["O", 0.1763, 0.4548, 0.4505], ["Zr", 0.7608, 0.9432, 0.7789], ["O", 0.0329, 0.9882, 0.5821], ["O", 0.6593, 0.8034, 0.3611], ["O", 0.1136, 0.5949, 0.2337], ["O", 0.1264, 0.9707, 0.3815], ["O", 0.6747, 0.5018, 0.3892], ["Al", 0.8154, 0.2537, 0.6001], ["O", 0.4301, 0.7272, 0.6645], ["Zr", 0.492, 0.6434, 0.3215], ["Al", 0.7535, 0.3962, 0.6835], ["O", 0.3856, 0.4382, 0.4734], ["O", 0.5025, 0.6351, 0.8543], ["O", 0.3246, 0.0625, 0.4602], ["O", 0.4344, 0.5428, 0.3841], ["O", 0.4304, 0.9376, 0.9018], ["O", 0.929, 0.0023, 0.3461], ["Al", 0.8868, 0.5069, 0.5302], ["O", 0.0466, 0.5735, 0.5052], ["Al", 0.156, 0.7145, 0.8402], ["O", 0.7584, 0.0025, 0.4525], ["O", 0.1441, 0.9385, 0.773], ["O", 0.2975, 0.4081, 0.7088], ["O", 0.0539, 0.7719, 0.8703], ["O", 0.8367, 0.3838, 0.8193], ["O", 0.6221, 0.5882, 0.2974], ["O", 0.7724, 0.8113, 0.8308], ["O", 0.6761, 0.4649, 0.649], ["Al", 0.5805, 0.7646, 0.6941], ["Al", 0.6346, 0.64, 0.8067], ["O", 0.029, 0.6992, 0.4092], ["O", 0.3758, 0.8331, 0.5983], ["Al", 0.3602, 0.8225, 0.3648], ["O", 0.1976, 0.6178, 0.7096], ["O", 0.0503, 0.6704, 0.7851], ["O", 0.9512, 0.9927, 0.7694], ["O", 0.2598, 0.3873, 0.8859], ["O", 0.8712, 0.6196, 0.5725], ["Al", 0.1232, 0.0742, 0.7544], ["O", 0.4606, 0.0318, 0.757], ["O", 0.4345, 0.232, 0.3643], ["O", 0.6632, 0.939, 0.7106], ["Zr", 0.8791, 0.0304, 0.5461], ["O", 0.2546, 0.2253, 0.4176], ["Zr", 0.4715, 0.0463, 0.5852], ["Al", 0.3126, 0.5442, 0.8557], ["O", 0.6376, 0.7223, 0.6375], ["O", 0.3021, 0.5118, 0.2888], ["Zr", 0.1632, 0.2784, 0.4705], ["O", 0.5414, 0.4991, 0.559], ["O", 0.8849, 0.1477, 0.5977], ["O", 0.5173, 0.0434, 0.6548], ["O", 0.6349, 0.9595, 0.8358], ["O", 0.4163, 0.7723, 0.3095], ["O", 0.6668, 0.9168, 0.5605], ["O", 0.4851, 0.8458, 0.4209], ["O", 0.0596, 0.0069, 0.867], ["Al", 0.0358, 0.5622, 0.7374], ["O", 0.5213, 0.4571, 0.7901], ["Zr", 0.9577, 0.8041, 0.8185], ["Zr", 0.2288, 0.739, 0.5361], ["O", 0.2892, 0.0348, 0.5974], ["O", 0.9465, 0.2131, 0.5022], ["Al", 0.6419, 0.8534, 0.4239], ["O", 0.6074, 0.1283, 0.4582], ["Al", 0.279, 0.7418, 0.6584], ["Al", 0.0671, 0.8029, 0.3586], ["Zr", 0.1925, 0.6171, 0.2998], ["Al", 0.6078, 0.2382, 0.5063], ["O", 0.3021, 0.8551, 0.813], ["O", 0.6268, 0.7293, 0.7524], ["Al", 0.7396, 0.4556, 0.4427], ["Zr", 0.5094, 0.7621, 0.5861], ["O", 0.3972, 0.937, 0.5169], ["O", 0.2255, 0.6273, 0.8685], ["O", 0.8349, 0.2085, 0.3591], ["Zr", 0.133, 0.2155, 0.8572], ["Zr", 0.6719, 0.3867, 0.806], ["O", 0.0087, 0.1794, 0.4124], ["Al", 0.2786, 0.9119, 0.7538], ["O", 0.8641, 0.8451, 0.424], ["Zr", 0.0872, 0.5753, 0.4266], ["O", 0.7738, 0.603, 0.8101], ["O", 0.076, 0.2628, 0.3005], ["Zr", 0.1434, 0.9586, 0.6474], ["O", 0.0331, 0.4889, 0.3412], ["Zr", 0.6888, 0.5969, 0.6029], ["O", 0.5608, 0.3544, 0.4675], ["O", 0.3778, 0.6582, 0.5313], ["O", 0.2426, 0.8657, 0.6894], ["O", 0.4636, 0.2107, 0.5418], ["Al", 0.9714, 0.5981, 0.625], ["Al", 0.2092, 0.4794, 0.734], ["O", 0.921, 0.535, 0.6887], ["Al", 0.9083, 0.2918, 0.7968], ["Al", 0.4419, 0.3579, 0.5209], ["Zr", 0.4888, 0.0215, 0.8355], ["O", 0.1429, 0.6615, 0.6122], ["Al", 0.0147, 0.0157, 0.4165], ["O", 0.3754, 0.9717, 0.3879], ["O", 0.8882, 0.7312, 0.3332], ["O", 0.9827, 0.2315, 0.8388], ["Al", 0.3037, 0.086, 0.3948], ["O", 0.6643, 0.1803, 0.5627], ["O", 0.8063, 0.5979, 0.4805], ["O", 0.7668, 0.2573, 0.6632], ["O", 0.2283, 0.2235, 0.7904], ["O", 0.547, 0.2136, 0.8427], ["O", 0.8535, 0.4069, 0.4123], ["H", 0.6784, 0.3483, 0.3008], ["H", 0.0878, 0.2094, 0.2754], ["H", 0.0611, 0.5931, 0.2056], ["H", 0.235, 0.4156, 0.2939], ["H", 0.5501, 0.6902, 0.8829], ["H", 0.3715, 0.8423, 0.9073], ["H", 0.6253, 0.9046, 0.8646], ["H", 0.09, 0.9646, 0.8912]]}, "definitions": "The barrier for holes is the channel's valence edge less the insulator's, and that for electrons is the insulator's conduction edge less the channel's. By our own rule, the glass's valence edge passes over one filled level for every 20 anions, which in oxides usually puts it 0.2 to 0.7 eV under the highest, and with nitrogen can put it further. Its conduction edge passes over up to as many empty levels that are spread over fewer than ten atoms.", "run_times": ["r²SCAN and HSE06 on the channel in our DFT code, 2 runs (3 to 12 atoms): 10 to 58 s each on 16 vCPUs (AMD EPYC).", "melt, quench and vibrations of the glass with PET-MAD, 6 runs (108 atoms): 985 to 3,198 s each on 4 vCPUs (AMD EPYC, Intel Xeon).", "r²SCAN relaxation of the glass in our DFT code, 6 runs (108 atoms): 69 to 282 s each on 16 vCPUs (AMD EPYC, Intel Xeon).", "levels of the glass in our DFT code, once with HSE06 and twice with dielectric-dependent PBE0, 6 runs (108 atoms): 236 to 320 s each on 16 vCPUs (AMD EPYC).", "melt and quench of the film with PET-MAD, 16 runs (147 atoms): 2,376 to 3,524 s each on 4 vCPUs (AMD EPYC).", "relaxation of the sheet on the film with PET-MAD and D3, 16 runs (183 atoms): 466 to 1,079 s each on 4 vCPUs (AMD EPYC).", "r²SCAN+rVV10 relaxation of the stack in our DFT code, 16 runs (183 atoms): 92 to 202 s each on 16 vCPUs (AMD EPYC, Intel Xeon)."]}